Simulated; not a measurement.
{"formula": "Ba5Hf2N6", "space_group": "P-1", "property": "relaxed structure and formation energy", "method": {"name": "r²SCAN", "program": "dft", "known_error": "On compounds other than oxides and halides in our tests, it missed measured formation enthalpies by 0.06 eV per atom and volumes by 1.6% on average. Its competing phases and elements may have used any of our builds. Put on one zero, their energies agreed within 0.13 meV per atom in nine of ten, but about one magnetic run in fifty ended in another state."}, "notes": ["A learned potential took the relaxation's first steps, and DFT finished it. No distortion of lower symmetry was looked for, except any that an order of spins or orbitals brings, so the crystal may be unstable against one.", "The values with spin–orbit coupling rest on a further run, with no atom moved. All the others leave it out.", "The hull is built from a list of measured and predicted phases of these elements, in the same method. Most of those were relaxed by a learned potential and then loosely by DFT, which in a few left the potential's cell as it was.", "In our tests the cohesive energies of 22 transition metals missed by 0.4 eV per atom on average, and a compound carries its elements' errors in proportion.", "A label such as Ba1 counts that element's sites, in the structure's order.", "The formation energy is relative to bcc Ba, hcp Hf and N₂ molecules.", "The gap in r²SCAN is typically 20 to 30% too narrow, by our tests."], "values": {"formation_energy_eV_per_atom": -1.217, "energy_above_hull_meV_per_atom": 0, "cohesive_energy_eV_per_atom": 5.19, "band_gap_eV": 1.91, "gap_is_direct": false, "least_direct_gap_eV": 1.95, "density_g_per_cm3": 6.68, "volume_Å3_per_atom": 21.56, "magnetic_order": "none", "formation_energy_with_spin_orbit_eV_per_atom": -1.217, "band_gap_with_spin_orbit_eV": 1.9, "least_direct_gap_with_spin_orbit_eV": 1.94, "dimensions_of_bonding": 3, "is_polar": false, "nearest_neighbours_Å": {"Hf–N": 2.01, "Ba–N": 2.59}, "neighbours": {"Ba1": "5 N at 2.59 to 2.94 Å", "Ba2": "7 N (6 at 2.77 to 3.20 and 1 at 3.67 Å), 5 Hf at 3.43 to 3.71 Å and 1 Ba at 3.68 Å [1 more N at 3.93 Å]", "Ba3 and Ba5": "5 N at 2.70 to 3.31 Å [more N from 3.67 Å]", "Ba4": "6 N (4 at 2.67 to 2.96 and 2 at 3.41 to 3.66 Å), 1 Hf at 3.53 Å and 2 Ba at 3.63 and 3.66 Å [1 more N at 4.24 Å]", "Hf1 and Hf2": "4 N at 2.01 to 2.10 Å, 6 Ba at 3.43 to 3.76 Å and 1 Hf at 3.71 Å [HfN₄ tetrahedron, angles 104 to 118°]", "N1": "1 Hf at 2.01 Å and 5 Ba (4 at 2.67 to 2.94 and 1 at 3.31 Å)", "N2": "1 Hf at 2.03 Å and 5 Ba at 2.59 to 3.04 Å", "N3": "1 Hf at 2.04 Å and 6 Ba (4 at 2.71 to 2.99 and 2 at 3.67 Å)", "N4": "1 Hf at 2.06 Å and 5 Ba at 2.70 to 3.41 Å", "N5": "2 Hf at 2.10 Å (124° apart) and 4 Ba (3 at 2.99 to 3.04 and 1 at 3.66 Å)", "N6": "2 Hf at 2.06 and 2.09 Å (161° apart) and 4 Ba at 2.91 to 3.20 Å"}, "shortest_distances_of_other_pairs_Å": {"Ba–Ba": 3.58}, "lowest_mixture_of_other_formulas": [{"formula": "BaHfN2", "space_group": "P4/nmm", "share_of_atoms": 0.615, "formation_energy_eV_per_atom": -1.575, "structure_is_from": "the Materials Project"}, {"formula": "Ba12N7", "space_group": "P2/m", "share_of_atoms": 0.344, "formation_energy_eV_per_atom": -0.624, "structure_is_from": "our own calculations"}, {"formula": "BaN2", "space_group": "C2/c", "share_of_atoms": 0.041, "formation_energy_eV_per_atom": -0.68, "structure_is_from": "the Materials Project"}], "energy_above_that_mixture_meV_per_atom": -5}, "structure": {"cell": {"a": 6.657, "b": 9.86, "c": 9.924, "alpha": 105.94, "beta": 102.22, "gamma": 108.61}, "sites": [["Ba", "2i", 0.0266, 0.2108, 0.038], ["Ba", "2i", 0.1291, 0.3502, 0.4406], ["Ba", "2i", 0.1838, 0.9345, 0.3965], ["Ba", "2i", 0.1885, 0.4897, 0.8642], ["Ba", "2i", 0.4359, 0.0926, 0.8726], ["Hf", "2i", 0.4268, 0.6485, 0.3087], ["Hf", "2i", 0.4627, 0.7399, 0.7037], ["N", "2i", 0.2306, 0.6653, 0.1352], ["N", "2i", 0.2388, 0.7556, 0.8115], ["N", "2i", 0.2549, 0.061, 0.1914], ["N", "2i", 0.2603, 0.1867, 0.6472], ["N", "2i", 0.2886, 0.6845, 0.4804], ["N", "2i", 0.4487, 0.4345, 0.2653]], "relaxed_in": "r²SCAN", "before_relaxation": {"source": "a guess, made by putting other elements into another crystal's structure, and relaxing or resizing it with learned potentials", "space_group": "P-1", "cell": {"a": 6.618, "b": 9.823, "c": 9.974, "alpha": 105.81, "beta": 102.03, "gamma": 109.05}, "sites": [["Ba", "2i", 0.0291, 0.2096, 0.0398], ["Ba", "2i", 0.1248, 0.3485, 0.4366], ["Ba", "2i", 0.1846, 0.9363, 0.3945], ["Ba", "2i", 0.1937, 0.4932, 0.8705], ["Ba", "2i", 0.4284, 0.0893, 0.8671], ["Hf", "2i", 0.4276, 0.65, 0.3094], ["Hf", "2i", 0.4634, 0.7379, 0.7044], ["N", "2i", 0.2296, 0.6687, 0.1382], ["N", "2i", 0.2366, 0.7565, 0.8093], ["N", "2i", 0.2462, 0.065, 0.1927], ["N", "2i", 0.2625, 0.1787, 0.6481], ["N", "2i", 0.2942, 0.6826, 0.4829], ["N", "2i", 0.4525, 0.4373, 0.2625]]}}, "notes_on_the_results": {"notes": ["Through its 5 to 7 N, each Ba shares faces with 1 to 2 Ba, edges with 3 to 5 Ba and 1 to 5 Hf, and corners with 6 to 11 Ba and 1 to 4 Hf. Through its 4 N, each Hf shares edges with 6 Ba, and corners with 6 Ba and 2 Hf (Hf–N–Hf 124 to 161°).", "Learned potentials relaxed some other structures of this formula and put them higher, and DFT didn't calculate them. The nearest is in space group C2/c, and is estimated to lie about 75 meV per atom higher.", "The relaxed crystal is itself among the listed phases, one built by analogy with a form of Ba₅Ti₂N₆.", "No moments survive from a start with parallel spins.", "The band gap is indirect, from the zone-boundary point k = (0.5, 0, −0.5) to Γ. The least direct gap lies at Γ. Here k is in the reciprocal axes of the conventional cell."]}, "run_times": {"relaxation_and_ground_state": ["The learned potential PET-MAD, first guess at the structure, which DFT may not use (26 atoms): 13 s on 4 vCPUs (AMD EPYC).", "r²SCAN single point, 2 runs (26 atoms): 23 s (24 k-points, spin-polarised) and 25 s (80 k-points) on 16 vCPUs (AMD EPYC).", "r²SCAN single point (26 atoms, 12 k-points): 18 s on 4 vCPUs (AMD EPYC).", "r²SCAN relaxation (26 atoms, 24 k-points, 6 steps): 23 s on 16 vCPUs (AMD EPYC).", "r²SCAN single point with band energies, 3 runs (26 atoms, 24 k-points): from 20 s (bands at 15 k-points) to 33 s (bands at 85 k-points) on 16 vCPUs (AMD EPYC), summing to 76 s.", "r²SCAN+SOC single point with band energies (26 atoms, 12 k-points, bands at 13 k-points): 29 s on 16 vCPUs (AMD EPYC).", "Together these used 49 vCPU-minutes."]}}